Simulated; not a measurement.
{"formula": "CdF2·2H2O", "space_group": "C2/m", "property": "refractive index and optical absorption", "method": {"name": "r²SCAN+rVV10 by independent particles, moved to HSE06's gap, without excitons, local fields, phonons or spin–orbit coupling", "program": "dft", "known_error": "In our tests on 54 crystals with direct gaps over 1.2 eV, it missed the refractive index measured below the gap by 3% on average, while Abbe numbers were about a quarter too high, and absorption near the edge was often only half the measured."}, "notes": ["Local fields would lower the index and the absorption most for light polarised perpendicular to its chains.", "The remaining notes are on the crystal's structure and ground state.", "The gap in r²SCAN+rVV10 is typically 20 to 30% too narrow, by our tests."], "structure": {"cell": {"a": 6.438, "b": 8.009, "c": 3.409, "beta": 102.49}, "sites": [["Cd", "2a", 0, 0, 0], ["O", "4g", 0, 0.2773, 0], ["H", "8j", 0.0995, 0.3495, 0.1828], ["F", "4i", 0.2354, 0, 0.5895]], "relaxed_in": "r²SCAN+rVV10", "starting_structure": "a calculated one, made by putting other elements into a structure from the Materials Project or the Crystallography Open Database and relaxing it with the learned potential PET-OMat"}, "values": {"refractive_index_at_long_wavelengths": 1.49, "electronic_permittivity": 2.23, "refractive_index_at_589_nm": 1.5, "refractive_index_at_589_nm_by_polarisation": {"at 37° from c": 1.47, "along b": 1.51, "at 49° from a": 1.52}, "birefringence_at_long_wavelengths": 0.057, "birefringence_at_589_nm": 0.057, "abbe_number": 78, "onset_of_direct_absorption_at_1_per_μm_eV": 6.15, "onset_above_band_gap_eV": 0.25, "onset_of_direct_absorption_at_10_per_μm_eV": 7.75, "direct_absorption_at_589_nm_per_μm": 0, "efficiency_of_an_ideal_solar_cell_0.5_μm_thick_by_direct_absorption_percent": 0.0}, "ground_state": {"method": "r²SCAN+rVV10", "program": "dft", "energy_above_hull_meV_per_atom": 19, "magnetic_order": "none"}, "notes_on_the_results": {"notes": ["Every transition is moved up by 1.44 eV, which makes the least direct gap 6.06 eV, as in HSE06. The band gap in HSE06 is 5.90 eV, and without phonons nothing is absorbed between the two.", "The transition across r²SCAN+rVV10's least direct gap, at Γ, is weak: its Kane energy 2|p|²/m is 0.88 eV, as a mean over polarisations. The first transition at that point whose mean Kane energy is 1 eV or more lies 1.21 eV higher.", "Some polarisation reaches 1 per μm at 6.07 eV, and at 7.18 eV all of them do, a spread of 1.11 eV. The first polarisation lies at 34° from a and the last at 48° from c, 88° apart.", "Up to 13 eV, the mean ε₂, smoothed by 0.1 eV, has peaks of 1.3 at 10.4 eV and 1.6 at 12.1 eV.", "The onsets share the error of HSE06's gap. In our tests on crystals other than halides to which it gave 4 to 6 eV, HSE06 missed 14 measured band gaps by 0.4 eV on average, nearly always too narrow, and 28 edges of absorption by as much, either way."]}, "run_times": {"this_property": ["HSE06 single point with band energies (9 atoms, 75 k-points, bands at 3 k-points): 4 s on 16 vCPUs (AMD EPYC).", "r²SCAN+rVV10 single point with independent-particle optics (9 atoms, 200 k-points, 100-point k-mesh for the optics, 47 bands, k·p interpolation between the k-points): 15 s on 4 vCPUs (AMD EPYC).", "r²SCAN+rVV10 single point with independent-particle optics (9 atoms, 200 k-points, 1 k-point for the optics, 16 empty bands): 14 s on 4 vCPUs (Intel Xeon).", "Together these used 3.0 vCPU-minutes."]}}